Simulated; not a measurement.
{"formula": "K2DySbTe4", "space_group": "P2/m", "property": "Mössbauer parameters", "of": {"nucleus": "121Sb"}, "method": {"name": "r²SCAN+rVV10", "program": "our DFT code", "known_error": "In our tests its isomer shifts missed 16 measured ones by 0.5 mm/s on average, and its quadrupole couplings missed 83 measured ones of various elements, three of them Sb's, by 10% in the median."}, "notes": ["The parameters are for atoms at rest. Velocities are for the γ ray of 37.13 keV. The coupling is eQVzz, for the ground level's tabulated quadrupole moment Q of −543 mb (Stone, IAEA, INDC(NDS)-0833, 2021).", "The isomer shift is against InSb, from the density at the nucleus by a straight line that is fitted to the measured shifts of 16 sites. In our tests that line put InSb itself at +0.47 mm/s, and not at zero. How well it ranks similar crystals hasn't been tested. Any hyperfine field from the 4f moments of Dy is left out.", "Spin–orbit coupling is left out, which can move the gradients at and beside Sb and Te. In our tests it moved some heavy elements' by next to nothing, and Bi's in Bi₂Se₃ by over half.", "The remaining notes are on the crystal's structure and ground state.", "Dy is calculated as trivalent, with its 4f electrons held in the core, so their moment and levels are left out. Its PAW file is pslibrary's, regenerated with an added f projector that was set by agreement with VASP.", "The gap in r²SCAN+rVV10 is typically 20 to 30% too narrow, by our tests.", "With spin–orbit coupling a gap in r²SCAN+rVV10 is usually too narrow, so it needn't be nearer the real one than the gap without.", "The ground state's values with spin–orbit coupling are our DFT code's without it, plus the changes that VASP finds in r²SCAN, since our DFT code can't add it with our PAW files that hold 4f electrons in the core."], "caution": "The crystal's structure or ground state is in some doubt; see the notes after the results.", "structure": {"cell": {"a": 7.772, "b": 4.449, "c": 8.487, "beta": 107.46}, "sites": [["K", "1a", 0, 0, 0], ["K", "1e", 0.5, 0.5, 0], ["Dy", "1f", 0, 0.5, 0.5], ["Sb", "1g", 0.5, 0, 0.5], ["Te", "2m", 0.237, 0, 0.7095], ["Te", "2n", 0.2632, 0.5, 0.2908]], "relaxed_in": "r²SCAN+rVV10", "starting_structure": "a calculated one from the Alexandria database"}, "values": {"sites": {"Sb": {"isomer_shift_mm_per_s": -7.2, "quadrupole_coupling_mm_per_s": -1.01, "Vzz_1e21_V_per_m2": 2.3, "asymmetry": 0.59, "Vzz_axis": "at 37° to its shortest bond (to Te)"}}}, "ground_state": {"method": "r²SCAN+rVV10", "program": "our DFT code", "energy_above_hull_meV_per_atom": 3, "magnetic_order_without_4f_moments": "none"}, "notes_on_the_results": {"notes": ["By Löwdin's projections, Sb's valence shell holds 1.96 s and 2.57 p electrons, of which the p orbital along the axis of Vzz holds 0.83 electrons, and the two across it 0.87 each on average. These counts move charge from anions to cations, so they compare only between sites with like neighbours, and to about 0.03 electron. In our tests an imbalance of under 0.2 electron followed the gradient poorly. In a few test crystals an s electron was worth about −19 mm/s of shift, and a p electron +1.", "The remaining notes are on the crystal's structure and ground state.", "The ground state's band edges weren't searched for again with spin–orbit coupling, so its gap with that may be too wide."]}, "run_times": {"this_property": ["Our DFT code, r²SCAN+rVV10 single point with electric field gradients (8 atoms, 140 k-points): 43 s on 4 vCPUs (Intel Xeon).", "Our DFT code, r²SCAN+rVV10 single point (8 atoms, 140 k-points): 59 s on 4 vCPUs (Intel Xeon).", "Together these used 6.8 vCPU-minutes."]}}